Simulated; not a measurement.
{"formula": "SrCuRuO6", "space_group": "C2", "property": "Mössbauer parameters", "of": {"nucleus": "99Ru"}, "method": {"name": "r²SCAN", "program": "dft", "known_error": "In our tests its isomer shifts missed 11 measured ones by 0.06 mm/s on average, of a range of 1.9."}, "notes": ["The parameters are for atoms at rest. Velocities are for the γ ray of 89.4 keV. They are calculated without the U, on the structure and in the magnetic order that r²SCAN+U gave. The coupling is eQVzz, for the excited level's tabulated quadrupole moment Q of +231 mb (Stone, IAEA, INDC(NDS)-0833, 2021).", "The hyperfine field rests on the calculated magnetic order, leaves out its orbital and dipolar parts, which can be as large, and isn't given as a value. In our tests on two oxides, with parallel spins, it was 0.9 and 2.9 times the measured one.", "The isomer shift is against Ru metal, from the density at the nucleus by a straight line that is fitted to the measured shifts of 11 sites. Four of those are complex ions, which we calculated in salts of our own choice. We haven't compared this nucleus's calculated couplings with measured ones.", "The gradients are those of the magnetic state, whose order, uneven filling of the orbitals or slight distortion can give a site a gradient or an asymmetry that the structure's symmetry forbids.", "The gradient at Ru depends on how its open d shell is filled, which spin–orbit coupling, left out here, can change. In our tests on four salts of Fe with nearly degenerate d orbitals, the splittings were mostly 1.6 to 3 times too large.", "The remaining notes are on the crystal's structure and ground state.", "r²SCAN+U can choose the wrong magnetic order, or give one to a crystal that really has none."], "caution": "The crystal's structure or ground state is in some doubt; see the notes after the results.", "structure": {"cell": {"a": 5.41, "b": 8.54, "c": 5.232, "beta": 95.14}, "sites": [["Sr", "2a", 0, 0, 0], ["Cu", "2b", 0, 0.6959, 0.5], ["Ru", "2b", 0, 0.3522, 0.5], ["O", "4c", 0.1151, 0.5373, 0.7024], ["O", "4c", 0.1563, 0.2463, 0.7518], ["O", "4c", 0.1942, 0.8499, 0.6662]], "relaxed_in": "r²SCAN+U (U = 3 eV on Cu)", "starting_structure": "a calculated one from the Alexandria database"}, "values": {"sites": {"Ru": {"isomer_shift_mm_per_s": 0.53, "quadrupole_coupling_mm_per_s": -0.25, "Vzz_1e21_V_per_m2": -3.28, "asymmetry": 0.58, "Vzz_axis": "towards a neighbouring O", "contact_hyperfine_field_T": null}}}, "ground_state": {"method": "r²SCAN+U", "program": "dft", "energy_above_hull_meV_per_atom": 113, "magnetic_order": "ferromagnetic", "kind_of_order_is_decided_in_this_method": false}, "notes_on_the_results": {"notes": ["At Ru the calculation gives a contact hyperfine field of −14.6 T, counted as positive along the crystal's net spin moment.", "By Löwdin's projections, Ru's d orbitals hold 5.84 electrons, and dxy + dx²−y² − (dxz + dyz)/2 − dz² is −0.21, with z along the axis of Vzz. These counts move charge from anions to cations, so they compare only between sites with like neighbours, and to about 0.03 electron. A positive imbalance makes Vzz more positive, but uneven p orbitals, which aren't counted, often outweigh it.", "The remaining notes are on the crystal's structure and ground state.", "The magnetic order is undecided, since the lowest states are too close to rank with confidence.", "The gap depends on the order: in r²SCAN+U and on the same k-points, another state, with opposed spins and no net moment, has a gap of 0.31 eV.", "The crystal has moments on Ru, which has no U, and in our tests on such compounds so narrow a gap in r²SCAN+U was typically a seventh of HSE06's.", "The ground state leaves out spin–orbit coupling, which is strong on Ru, and can change or remove the moments, and with them the order and any gap."]}, "run_times": {"this_property": ["r²SCAN single point (9 atoms, 84 k-points, spin-polarised): 16 s on 4 vCPUs (AMD EPYC).", "r²SCAN single point, 2 runs (9 atoms, spin-polarised): 16 s (360 k-points) and 26 s (810 k-points) on 16 vCPUs (AMD EPYC).", "r²SCAN single point with electric field gradients, 2 runs (9 atoms, spin-polarised): 96 s (1,728 k-points) and 3.5 min (3,456 k-points) on 16 vCPUs (AMD EPYC).", "r²SCAN single point (9 atoms, 810 k-points, spin-polarised): 74 s on 16 vCPUs (AMD EPYC).", "Together these used 1.9 vCPU-hours."]}}